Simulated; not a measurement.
{"formula": "Ga3AlN4", "space_group": "Pm", "property": "point defect", "of": {"defect": "O on N's site", "site": ["N", "1b", 0.8675, 0.5, 0.1642]}, "method": {"name": "r²SCAN supercell at one k-point, searched from several starting structures in PBEsol, corrected for its size, and set against HSE06's band edges", "program": "VASP 6.6.1, with our DFT code for the band edges and the permittivity, and pydefect 0.10.1 for the correction", "known_error": "Twenty donors' levels were 0.15 eV from measured ones on average, but the seven deeper than 0.1 eV were 0.4 off and the worst 1.4; formation energies were 0.5 eV off for Schottky and Frenkel pairs, nearly all in halides, and a like calculation of neutral oxygen vacancies was 0.8 eV off."}, "notes": ["The remaining notes are on the crystal's structure and ground state.", "The gap in r²SCAN is typically 20 to 30% too narrow, by our tests."], "caution": "Some of these results are doubtful; see the notes after them.", "structure": {"cell": {"a": 5.139, "b": 3.163, "c": 5.477, "beta": 90.04}, "sites": [["Ga", "1a", 0, 0, 0], ["Ga", "1a", 0.4994, 0, 0.6653], ["Ga", "1b", 0.0001, 0.5, 0.4964], ["Al", "1b", 0.4987, 0.5, 0.1642], ["N", "1a", 0.3819, 0, 0.0055], ["N", "1a", 0.879, 0, 0.6653], ["N", "1b", 0.3798, 0.5, 0.4909], ["N", "1b", 0.8675, 0.5, 0.1642]], "relaxed_in": "r²SCAN", "starting_structure": "a calculated one from the Materials Project"}, "values": {"host_band_gap_eV": 3.72, "stable_charges": [1, 0], "transition_levels": [{"charges": "+1/0", "above_valence_band_eV": 3.68, "below_conduction_band_eV": 0.04, "kind": "shallow donor"}], "formation_energy_with_fermi_level_at_valence_band_top_eV": {"+1": -1.51, "0": 2.17, "-1": 6.41}, "formation_energy_with_fermi_level_in_mid_gap_eV": 0.35, "growth_for_these_energies": {"favours_the_defect": "most", "chemical_potentials_from_elements_at_0_K_eV": {"O": -4.21, "N": -1.31}, "in_equilibrium_with": ["elemental Ga", "solid GaN from the Materials Project", "solid Al₂O₃ from the Materials Project"]}}, "ground_state": {"method": "r²SCAN", "program": "our DFT code", "energy_above_hull_meV_per_atom": 4, "magnetic_order": "none"}, "notes_on_the_results": {"notes": ["Charges from +1 to −1 were calculated, in a supercell of 64 atoms whose images lie 9.8 Å apart. There, at one mean-value k-point, away from Γ, VASP relaxed eleven defect structures with PBEsol, and then, with r²SCAN, the best at each charge that the defect held. A relaxation stops, often at its first step in the second functional, once it is predicted to gain under 4 meV more in the first or 8 meV in the second, and that gain is counted. One that runs out of steps may have up to 50 meV left. The size correction (after Kumagai and Oba) uses a static permittivity of 9.0 to 10.1 by axis. Of three sites it is on the one that is lowest at a charge of +1, by 0.06 and 0.08 eV in PBEsol. Its other charges were started only there, and on another site its levels may differ. Of the four sites that N has, only three were calculated.", "Aligned by the mean electrostatic potential, HSE06's valence-band top lies 0.58 eV below r²SCAN's, and its conduction-band bottom 0.26 eV above r²SCAN's, whose gap is 2.88 eV with the supercell's settings. Unless it is said below, a deep level stays put while those edges move, so its depth changes by that edge's shift.", "The level (+1/0) is shallow: no deeper state of its electron was found by a search that began in PBEsol, and a hydrogen-like model with a calculated band mass of 0.23 free-electron masses binds it by roughly 0.035 eV. No negative state was found to be stable in the gap (though the crossing (+1/−1) lies only 0.24 eV inside the conduction band).", "At a charge of +1, it has 1 Al at 1.91 Å and 3 Ga at 2.03 Å, where N had 1 Al at 1.90 Å and 3 Ga at 1.94 Å.", "At a charge of −1 it or the atoms near it can rearrange, but the best such structure that was found misses being stable by 0.52 eV where it comes nearest: it has 1 Al at 1.74 Å and 2 Ga at 1.91 to 1.95 Å, where N had 1 Al at 1.90 Å and 3 Ga at 1.94 Å (of which 1 Ga is now 2.79 Å away), and lies 0.9 Å off the site.", "These energies put the crystal 4 meV per atom above its competing phases of other formulas, which is within the functional's error, so it is taken as level with them, which narrows the chemical potentials' range or fixes them.", "N₂ and O₂ are taken as no richer than at 1000 K and 1 bar, and all else is at 0 K. With the Fermi level less than 1.51 eV above the valence-band top its energy is below zero, so it would form until it had pushed the Fermi level back.", "Only the nearest neighbours are listed, so longer bonds may be left out. HSE06 often makes so wide a gap too narrow, by a few tenths of an eV or, in the widest, by over 2 eV, so levels may lie further from one edge or both than is given, and one just inside the true gap may be missed. The edges' error also passes into the formation energies of charged states, and of those with a shallow or localised carrier.", "The remaining notes are on the crystal's structure and ground state.", "An estimate puts this formula's other structure higher. It rests on a stored DFT result in our DFT code's r²SCAN."]}, "run_times": {"this_property": ["Our DFT code, r²SCAN single point (8 atoms, 90 k-points): 5 s on 4 vCPUs (AMD EPYC 9R45).", "Our DFT code, HSE06 single point with band energies (8 atoms, 108 k-points, bands at 1 k-point): 26 s on 16 vCPUs (Intel Xeon).", "Our DFT code, r²SCAN single point with band energies (8 atoms, 216 k-points, bands at 4 k-points): 6 s on 4 vCPUs (AMD EPYC 9R45).", "Our DFT code, r²SCAN DFPT Γ-point phonons, permittivity and Born charges with their ground state (8 atoms, 168 k-points, further k-points of its own for the field's response): 50 s on 4 vCPUs (Intel Xeon Platinum 8488C).", "pydefect, finite-size charge corrections, 13 runs: 2 to 3 s each on 4 vCPUs (Intel Xeon), summing to 28 s.", "Its runs, timed or not, include those on the perfect crystal, and any on an element, but not those behind its hull of competing phases."]}}